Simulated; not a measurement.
{"formula": "Sr2ZnP2", "space_group": "Ibam", "property": "point defect", "of": {"defect": "Zn vacancy"}, "method": {"name": "HSE06 supercell at one k-point, with the atoms held where r²SCAN+rVV10 left them after a search in PBEsol, and corrected for its size", "program": "VASP 6.6.1, with our DFT code for the band gap and the permittivities, and pydefect 0.10.1 for the correction"}, "notes": ["Charges from +4 to −2 were calculated, in a supercell of 50 atoms whose images lie 11.6 Å apart. There, at one mean-value k-point, away from Γ, VASP relaxed 29 defect structures with PBEsol, and then, with r²SCAN+rVV10, the best at each charge that the defect held. A relaxation stops, often at its first step in the second functional, once it is predicted to gain under 4 meV more in the first or 8 meV in the second, and that gain is counted. One that runs out of steps may have up to 50 meV left. The size correction (after Kumagai and Oba) uses a static permittivity of 14 to 21 by axis.", "VASP then ran HSE06 on six of the defect's structures and on the perfect cell, with the atoms held. Those are the states that were stable in r²SCAN or might become so, and the hybrid hasn't tested any other charge. The valence-band top is the perfect cell's highest level, moved by r²SCAN's step from its k-point to the true top, and the gap of 1.4 eV is HSE06's by our DFT code.", "At a charge of 0 or above, the vacancy's holes can bond the anions around it in many ways. So further starting structures brought those anions together, or moved one towards the empty site. The most promising new structures, if any, were also relaxed in r²SCAN+rVV10, and count where it finds them clearly lower. A still lower one isn't ruled out.", "A shallow level's depth isn't the hybrid's own, since the model takes its mass and permittivity from the study in r²SCAN."], "caution": "Some of these results are doubtful; see the notes after them.", "values": {"host_band_gap_eV": 1.4, "stable_charges": [2, -1, -2], "transition_levels": [{"charges": "+2/-1", "above_valence_band_eV": null, "below_conduction_band_eV": null}, {"charges": "-1/-2", "above_valence_band_eV": 0.1, "below_conduction_band_eV": 1.3, "kind": "shallow acceptor"}]}, "structure": {"cell": {"a": 6.443, "b": 12.456, "c": 6.173}, "sites": [["Sr", "8j", 0.1912, 0.3594, 0], ["Zn", "4a", 0, 0, 0.25], ["P", "8j", 0.2089, 0.1109, 0]], "relaxed_in": "r²SCAN+rVV10", "starting_structure": "a calculated one from the Open Quantum Materials Database"}, "ground_state": {"method": "r²SCAN+rVV10", "program": "our DFT code", "energy_above_hull_meV_per_atom": 0, "magnetic_order": "none"}, "notes_on_the_results": {"notes": ["As the Fermi level rises through the gap, the defect's charge goes from +2 to −1, then −2. (+2/−1) isn't settled: at a charge of +1, its electron might trap itself in so polar a crystal, and no distortion that would trap it was calculated. (−1/−2) is shallow: no deeper state of its hole was found, and a hydrogen-like model with a calculated band mass of 0.54 free-electron masses binds it by roughly 0.097 eV.", "Counting from the valence-band top, the study from r²SCAN+rVV10's energies, in the same gap, has (0/−1) shallow, about 0.024 eV from the valence-band top by a hydrogen-like model; (−1/−2) shallow, about 0.097 eV from the valence-band top by a hydrogen-like model.", "At a charge of −2, its 4 nearest P (at first 2.47 Å away) move about 0.2 Å outwards. At a charge of +2, one P atom nearby moves 2.0 Å, into the empty site, and then has 2 P at 2.23 to 2.27 Å and 1 Zn at 2.63 Å.", "In HSE06 some of the charge is in a band at a charge of −1, so that state is left out.", "These further numbers aren't settled. A state at a charge of −1 isn't counted, since some of the charge is in a band. If it is counted, then by HSE06's own states, at +4, +3, +2, 0, −1 and −2, (+2/−1) lies 0.00 eV above the valence-band top, and (−1/−2) lies 0.19 eV above the valence-band top. The energy of so spread a hole depends on the cell. At its one k-point, the perfect crystal's highest filled level lies 0.21 eV below the valence-band top, and the hole gains up to 0.11 eV by exchange with itself.", "At a charge of +2 it has in effect become P on Zn's site beside a vacancy of P. No barrier to that change was calculated, so a plain vacancy may persist, with other levels. Only the nearest neighbours are listed, so longer bonds may be left out.", "The remaining notes are on the crystal's structure and ground state.", "At its size, the gap in r²SCAN+rVV10 is typically 20 to 40% too narrow, by our tests, and can be under half the real one."], "on_the_method": {"known_error": "This sort of defect wasn't checked systematically, but donors' levels deeper than 0.1 eV were 0.3 eV from measured ones on average, and anion vacancies' 0.5 eV."}}, "run_times": {"this_property": ["Our DFT code, r²SCAN single point, 2 runs (10 atoms): 10 s (36 k-points) and 14 s (147 k-points) on 4 vCPUs (AMD EPYC).", "Our DFT code, r²SCAN single point with band energies, 2 runs (10 atoms, 36 k-points): 8 s (bands at 8 k-points) and 21 s (bands at 63 k-points) on 4 vCPUs (AMD EPYC).", "Our DFT code, HSE06 single point with band energies (10 atoms, 75 k-points, bands at 1 k-point): 2.1 min on 16 vCPUs (Intel Xeon).", "Our DFT code, r²SCAN single point with band energies (10 atoms, 75 k-points, bands at 4 k-points): 10 s on 4 vCPUs (Intel Xeon).", "Our DFT code, r²SCAN DFPT Γ-point phonons, permittivity and Born charges with their ground state (10 atoms, 96 k-points, further k-points of its own for the field's response): 40 s on 16 vCPUs (Intel Xeon).", "pydefect, finite-size charge corrections, 34 runs: 1 to 2 s each on 4 vCPUs, summing to 43 s.", "Its runs, timed or not, include those on the perfect crystal, and the semilocal search for the defect's structures."]}}